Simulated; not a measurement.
{"material": "amorphous Zr₀.₆Al₀.₄O₁.₈ on Ge", "family": "amorphous insulators on silicon, germanium and other cubic channels", "design": {"channel": "Ge", "host": "Zr", "guest": "Al", "share": 0.4, "nitrogen": 0}, "what": "band alignment of amorphous Zr₀.₆Al₀.₄O₁.₈ and Ge(001), as the mean of 10 stacks", "method": "A stack is periodic, with two abrupt interfaces on Ge(001), and has no native oxide, interlayer, hydrogen or fixed charge. The insulator has just enough extra anions to take the electrons of the faces' cut bonds. The insulator was melted and quenched between the faces by the learned potential PET-MAD, with every mass set to 25 u, under restraints that keep the channel whole, its back bonds free of anions, the anions apart and the film unpolarised. Then r²SCAN relaxed it for up to about eight steps at one k-point, with the channel's inner planes held, and lined up the two sides by the potentials at their atoms. The insulator's edges are medians over 6 cells of the glass alone, which PET-MAD quenched and r²SCAN relaxed. They are from PBE0 with 1/ε∞ of exact exchange, in one snapshot of PET-MAD's zero-point and 300 K vibrations. The channel's edges are HSE06's at r²SCAN's lattice, with the valence edge raised as spin–orbit coupling raises r²SCAN's. The code is our DFT code, but for the channel's lattice and spin–orbit shift and the glass's ε∞, which are VASP's. The optical permittivity is from r²SCAN in VASP.", "check_against_measurements": {"summary": "This method failed its check, against internal photoemission from one group on 12 channels and photoemission from seven groups on silicon. Between channels, a change in the insulator's conduction edge over the channel's valence edge was 0.68 eV off (root mean square), where 0.5 was allowed and predicting no change gives 0.70. A change of insulator was 0.69 eV off for electrons, against 0.64, and 0.87 for holes, against 0.92. Without silica, both were about twice as far off as predicting no change. Against internal photoemission, the conduction edges of insulators other than silica lay 0.5 eV too low on silicon, on average, and 0.5 eV too high on germanium. Barriers for holes were 0.7 eV too high on average, and Al₂O₃'s and HfO₂'s on silicon 0.9 to 2.3 eV too high. Nine of the alloy channels weren't compared, SiGe among them. The channel's gap, which the barrier for electrons subtracts, is unchecked, as are the density, the permittivity and the bonds.", "properties": {}}, "caveats": ["The potential feels no long-range field, and it sets where the ions near the interface end up, and so the interface's dipole. Melting eight pairs again in r²SCAN moved their mean barriers by up to 0.7 eV, and the standard errors leave that out.", "A stack has a gap if r²SCAN gives it over 0.3 eV at its one k-point. The others are averaged in, and the mean is unsound if they are the majority.", "By our own rule, a cell is partly crystallised if its cations' strongest Bragg peak is over half a perfect crystal's. Glassy ones have 0.15 to 0.4 of it, and some lie between.", "The hybrid's gaps of these glasses can miss those of real films by about 2 eV either way. Silica's is 9.9 eV against a measured 8.9 (Afanas'ev and Stesmans, 2000)."], "percent_of_stacks_with_a_gap": 80.0, "channel_gap_ev": 0.618, "values": {"electron_barrier_ev": 2.466, "hole_barrier_ev": 2.996, "insulator_gap_ev": 6.079, "density_g_cm3": 4.509, "optical_permittivity": 3.832}, "standard_errors_of_sampling": {"electron_barrier_ev": 0.137, "hole_barrier_ev": 0.119, "insulator_gap_ev": 0.079, "density_g_cm3": 0.056, "optical_permittivity": 0.043}, "standard_deviation_between_stacks_ev": 0.339, "with_the_glass_edges_from": {"r2scan": {"electron_barrier_ev": 1.804, "hole_barrier_ev": 1.914}, "hse06": {"electron_barrier_ev": 2.155, "hole_barrier_ev": 2.671}, "dielectric_dependent_pbe0_at_rest": {"electron_barrier_ev": 2.566, "hole_barrier_ev": 3.124}}, "partly_crystallised_but_counted_with_the_rest": {"stacks": "0 of 10", "cells_of_the_glass": "0 of 6"}, "definitions": "The barrier for holes is the channel's valence edge less the insulator's, and that for electrons is the insulator's conduction edge less the channel's. By our own rule, the glass's valence edge passes over one filled level for every 20 anions, which in oxides usually puts it 0.2 to 0.7 eV under the highest, and with nitrogen can put it further. Its conduction edge passes over up to as many empty levels that are spread over fewer than ten atoms.", "run_times": ["r²SCAN and HSE06 on the channel's crystal in our DFT code (8 atoms): 44 s on 16 vCPUs (Intel Xeon).", "melt, quench and vibrations of the glass with PET-MAD, 6 runs (112 atoms): 2,454 to 3,212 s each on 4 vCPUs (AMD EPYC).", "r²SCAN relaxation of the glass in our DFT code, 6 runs (112 atoms): 98 to 473 s each on 16 vCPUs (AMD EPYC, Intel Xeon).", "levels of the glass in our DFT code, once with HSE06 and twice with dielectric-dependent PBE0, 6 runs (112 atoms): 279 to 484 s each on 16 vCPUs (AMD EPYC, Intel Xeon).", "melt and quench of the insulator on the channel with PET-MAD, 10 runs (230 atoms): 677 to 2,663 s each on 16 vCPUs (AMD EPYC, Intel Xeon).", "r²SCAN relaxation of the stack in our DFT code, 10 runs (230 atoms): 258 to 443 s each on 16 vCPUs (AMD EPYC, Intel Xeon)."]}